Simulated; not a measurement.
{"property": "formation energy and charge levels of a defect in a 2D semiconductor or insulator", "host": "monolayer MoTe₂ (2H)", "formula": "MoTe2", "defect": "an adatom of Ga", "symbol": "Ga_ad", "series": ["Adatoms on monolayer MoTe₂, with what is put in changing", "Monolayers with Ga as an adatom, with the host changing"], "method": "Plane-wave PAW DFT in our DFT code, on a free-standing monolayer that repeats only in its plane, with no symmetry and no vibrations. r²SCAN+rVV10 made 81 rough relaxations in a cell of 36 sites at one k-point, from different sites, remade bonds, random moves and net spins, and from the lowest neutral shapes among 120 relaxations in the learned potential PET-MAD and in another. r²SCAN+rVV10 relaxed the lowest few at each charge in the main cell of 108 sites at Γ, and HSE06, which has no dispersion here, relaxed the lowest few of those, and each charge's shape at the next. r²SCAN+rVV10 also tried HSE06's lowest. rev-vdW-DF2 relaxed only r²SCAN+rVV10's lowest, or failing that HSE06's. Each of these three functionals has its own lattice, which is held. Forces were brought under 0.025 eV/Å. The charges from −2 to +2 were tried. The screened hybrid is a single point on HSE06's structure. It is r²SCAN with a share of exact exchange that follows the sheet's calculated screening, from 5% at short range to 100% at long range. Spin–orbit coupling is only in the values that name it, which are single points with any moment along the normal. Each listed charge's lowest state in the main cell was tested by our DFT code's search for lower electronic states. A charged cell is corrected to a lone defect by our own form of the dielectric-slab correction (after Komsa and others, Phys. Rev. X 4, 031044), with r²SCAN+rVV10's static polarisabilities and the far atoms' potentials.", "lab_check_and_known_error": "This kind missed its lab check for levels, sites and ionisation energies, and passed it for the type of doping. The levels were measured by tunnelling in Mo and W dichalcogenides on substrates, while these sheets are free, and are themselves uncertain by 0.1 to 0.35 eV. With spin–orbit shifts added, HSE06's one-electron levels missed 21 measured depths by 0.30 eV on average (14% of the gap, against a mark of 10%), mostly by being shallower, and ordered 87% of clearly different pairs rightly. Its charge transition levels missed 12 by 0.29 eV (15%), the screened hybrid's by 0.27 (14%), and both ordered only 55% rightly. HSE06 had the measured type of doping in 24 of 26 cases, and the site, shape or spin in 10 of 14, some of them measured on thicker crystals, and two hosts' ionisation energies missed by 3% on average. Before doubtful measurements were set aside those were 25 of 29, 10 of 15 and, for three hosts, 6%. No formation energy was checked against a measurement. In r²SCAN+rVV10, and mostly in Mo and W dichalcogenides, a cell about twice as large moved formation energies and levels by 0.02 eV on average (under 1% of the mean energy or gap), though a shallow carrier's can move by 0.2. In that functional VASP repeated 49 formation energies to 0.02 eV on average (0.7% of their mean size), and 99 levels to under 0.01 eV (0.3% of the gap). In 59 cases from across this kind, a search with three times the starts found an HSE06 state that was over 0.1 eV lower (4% of a typical gap) at 10 of 195 charges, by up to 0.85 eV, though at none in a Mo or W dichalcogenide.", "definitions": "A defect counts as named while its guests stay near their sites and no other atom leaves its own by most of a bond. Other defects of the same atoms, such as swaps, weren't searched in full. Charge transition levels are thermodynamic, between the lowest shapes and spins found at each charge, and include the weakly screened energy of charging a sheet in vacuum. Of the band gaps, only the screened hybrid's and G₀W₀'s have that energy too, so a level just beyond another method's edge (a negative depth) can be inside a free sheet's gap. The screened hybrid's depths can be a few tenths of an eV too large, as its gap is mostly wider than G₀W₀'s and lacks spin–orbit coupling. A substrate or a dielectric would narrow the gap, and make donors and acceptors shallower. A carrier spreads over the cell if its mean weight on the outer half of the atoms is over 60% of that on all. A charge that is only such a carrier isn't counted, and a method that doesn't hold a charge has no value for its levels. A defect that is positive at mid-gap acts as a donor, and one that is negative as an acceptor, while a neutral one may still be a deep trap. There two charges are given where a level lies within 0.1 eV, and a neutral defect's spread carrier counts as given up. The screening length is 2π times the in-plane polarisability. One-electron levels are Kohn–Sham eigenvalues above that method's valence band, aligned by the far atoms with no charge correction. They're among the ten bands on either side of the last filled one, less those that spread over the cell. Without spin or spin–orbit coupling each holds two electrons. HSE06's solid reservoirs have r²SCAN+rVV10's cells, which are scaled to its own minimum unless they hold layers, chains or molecules. In a limit that is rich in one of the host's elements, the monolayer sets the other's, and no further compound is considered. A method in which the monolayer is unstable against its elements has no such limits. Heights count from the bent sheet, and nearest atoms are in Å from the defect's middle, with z along the normal. Moments are Hirshfeld's. A small v is a vacancy.", "notes": ["Ga_ad(0) has opposed moments in HSE06, which favours them, so it may be a broken-symmetry stand-in for the true spin state. Its largest moment is 0.8 μB there, and 0.7 in r²SCAN+rVV10.", "Ga_ad(-1) has another spin within 0.05 eV in HSE06, so its spin is undecided.", "Ga_ad(-1) has opposed moments in HSE06, which favours them, so it may be a broken-symmetry stand-in for the true spin state. Its largest moment is 0.8 μB there, and 0.6 in r²SCAN+rVV10.", "At the charge +2, r²SCAN+rVV10 didn't hold a further hole at the defect.", "In HSE06 the level to the charge -2 lies well inside the conduction band, and isn't listed.", "In HSE06 and the screened hybrid the charge -1 is stable over less than 0.15 eV, which is within the method's error."], "host_values": {"lattice_constants_Å": {"HSE06": [3.512], "r²SCAN+rVV10": [3.54], "rev-vdW-DF2": [3.538]}, "bonds_in_HSE06_Å": {"Mo–Te": [2.7]}, "band_gap_eV": {"HSE06": 1.57, "screened hybrid": 1.9, "r²SCAN+rVV10": 1.17, "rev-vdW-DF2": 1.11, "r²SCAN+rVV10 with spin–orbit coupling": 1.04, "G₀W₀ from r²SCAN, on HSE06's structure": 1.67}, "valence_band_from_the_vacuum_eV": {"HSE06": -5.22, "screened hybrid": -5.4, "r²SCAN+rVV10": -5.08, "rev-vdW-DF2": -5.08, "r²SCAN+rVV10 with spin–orbit coupling": -4.95}, "static_screening_length_in_r²SCAN+rVV10_Å": 67.6, "carriers_trapped_by_the_perfect_sheet": {"about": "In the same cells and methods, the sheet with no defect was searched for a pair of holes or of electrons that traps itself, from joined atoms and broken bonds, and in HSE06 for a single carrier, from a few distortions. A positive depth means that they are lower trapped than in the band, and a negative one that the state is metastable. No barrier to trapping was calculated, and none of this was checked against a measurement.", "states": [{"carriers": "an electron", "structure_in_HSE06": "No bond is made or broken. The largest moment is 0.78 μB, on Mo.", "transition": "(0/-1)", "below_the_conduction_band_eV": {"HSE06": -0.06, "screened hybrid": 0.02}}, {"carriers": "two electrons", "structure_in_HSE06": "No bond is made or broken. The largest moment is 0.80 μB, on Mo.", "transition": "(0/-2)", "below_the_conduction_band_eV": {"HSE06": -0.33, "screened hybrid": -0.24}}]}, "formation_energy_eV_per_formula_unit": {"HSE06": -1.0, "r²SCAN+rVV10": -0.66, "rev-vdW-DF2": -0.53}}, "formation_energy_when_neutral_eV": {"from solid Ga (Cmce)": {"HSE06": 1.43, "r²SCAN+rVV10": 1.64, "rev-vdW-DF2": 1.36}}, "energy_released_as_the_free_neutral_atom_joins_the_sheet_eV": {"HSE06": 1.21, "r²SCAN+rVV10": 1.4, "rev-vdW-DF2": 1.31}, "charge_with_the_Fermi_level_at_mid_gap": {"HSE06": "+1", "screened hybrid": "+1", "r²SCAN+rVV10": "+1", "rev-vdW-DF2": "+1"}, "charges_stable_within_the_gap": {"HSE06": [1, 0, -1], "screened hybrid": [1, 0, -1]}, "charge_transition_levels": [{"transition": "(+1/0)", "from_the_vacuum_eV": {"HSE06": -4.28, "screened hybrid": -4.21, "r²SCAN+rVV10": -4.26, "rev-vdW-DF2": -4.28, "r²SCAN+rVV10 with spin–orbit coupling": -4.24}, "above_the_valence_band_eV": {"HSE06": 0.93, "screened hybrid": 1.19, "r²SCAN+rVV10": 0.82, "rev-vdW-DF2": 0.8, "r²SCAN+rVV10 with spin–orbit coupling": 0.7}, "below_the_conduction_band_eV": {"HSE06": 0.63, "screened hybrid": 0.71, "r²SCAN+rVV10": 0.36, "rev-vdW-DF2": 0.31, "r²SCAN+rVV10 with spin–orbit coupling": 0.34}}, {"transition": "(0/-1)", "from_the_vacuum_eV": {"HSE06": -3.73, "screened hybrid": -3.68, "r²SCAN+rVV10": -3.72, "rev-vdW-DF2": -3.7, "r²SCAN+rVV10 with spin–orbit coupling": -3.71}, "above_the_valence_band_eV": {"HSE06": 1.49, "screened hybrid": 1.72, "r²SCAN+rVV10": 1.36, "rev-vdW-DF2": 1.38, "r²SCAN+rVV10 with spin–orbit coupling": 1.24}, "below_the_conduction_band_eV": {"HSE06": 0.08, "screened hybrid": 0.18, "r²SCAN+rVV10": -0.18, "rev-vdW-DF2": -0.27, "r²SCAN+rVV10 with spin–orbit coupling": -0.2}, "notes_on_the_results": {"caution": ["In HSE06 and the screened hybrid the perfect sheet's own level for trapped electrons is deeper than this one or within 0.2 eV of it, so in this step the defect holds them little better, if at all."]}}], "agreement_of_the_methods": "HSE06, r²SCAN+rVV10 and rev-vdW-DF2 agree on the sign of the formation energy from the elements, and span 0.28 eV, or 17% of the largest. HSE06, screened hybrid, r²SCAN+rVV10 and rev-vdW-DF2 agree on its charge at mid-gap. From the vacuum, the 4 functionals' (+1/0) levels span 0.07 eV, or 4% of HSE06's gap. From the vacuum, the 4 functionals' (0/-1) levels span 0.05 eV, or 3% of HSE06's gap.", "states": [{"charge": 1, "method": "HSE06", "net_spin_μB": 0, "structure": "One Ga lies 2.14 Å beyond the sheet's outer plane of atoms, in line with a site of Mo along the normal, with 3 Te at 2.99 Å.", "Bader_charges_e": ["Ga +0.56"], "one_electron_levels_in_the_gap_eV": {"HSE06": [], "r²SCAN+rVV10 with spin–orbit coupling": []}, "charge_correction_eV": 0.74, "nearest_atoms": ["Ga 0.00 0.00 3.96", "Te 0.00 2.08 1.81", "Te 1.80 -1.04 1.81", "Te -1.80 -1.04 1.81", "Mo 0.00 0.00 0.07"]}, {"charge": 0, "method": "HSE06", "net_spin_μB": 1, "structure": "One Ga lies 2.07 Å beyond the sheet's outer plane of atoms, in line with a site of Mo along the normal, with 3 Te at 2.93, 2.96 and 3.01 Å.", "largest_moments_μB": ["Mo 0.84", "Mo 0.73", "Mo -0.48", "Mo -0.11", "Mo 0.09", "Mo -0.08", "Mo -0.08"], "Bader_charges_e": ["Ga +0.51"], "one_electron_levels_in_the_gap_eV": {"HSE06": ["0.57: up, filled, 70% on Mo, 28% on Te", "0.11: down, filled, 71% on Mo, 29% on Te"], "r²SCAN+rVV10 with spin–orbit coupling": ["0.68: filled"]}, "nearest_atoms": ["Ga 0.00 0.00 3.89", "Te 1.71 -1.00 1.73", "Te -0.07 2.05 1.76", "Te -1.96 -1.10 1.89", "Mo -0.27 -0.09 0.07"], "next_states_found": [{"higher_by_eV": {"HSE06": 0.11}, "net_spin_μB": 1, "structure": "One Ga lies 2.14 Å beyond the sheet's outer plane of atoms, in line with a site of Mo along the normal, with 3 Te at 2.99 Å."}]}, {"charge": -1, "method": "HSE06", "net_spin_μB": 0, "structure": "One Ga lies 1.93 Å beyond the sheet's outer plane of atoms, in line with a site of Mo along the normal, with 3 Te at 2.89 (×2) and 2.95 Å.", "largest_moments_μB": ["Mo -0.78", "Mo 0.78", "Mo 0.78", "Mo -0.78", "Mo -0.49", "Mo 0.49", "Mo 0.08"], "Bader_charges_e": ["Ga +0.45"], "one_electron_levels_in_the_gap_eV": {"HSE06": ["0.17: up, filled, 69% on Mo, 30% on Te", "0.58: up, filled, 69% on Mo, 30% on Te", "1.51: up, empty, 78% on Mo, 20% on Te", "0.17: down, filled, 69% on Mo, 30% on Te", "0.58: down, filled, 69% on Mo, 30% on Te", "1.51: down, empty, 78% on Mo, 20% on Te"], "r²SCAN+rVV10 with spin–orbit coupling": ["0.08 (×2): filled", "0.67 (×2): filled"]}, "charge_correction_eV": 0.59, "nearest_atoms": ["Ga 0.00 0.00 3.76", "Te -1.75 -1.13 1.76", "Te 0.10 2.08 1.76", "Te 1.93 -1.11 1.83", "Mo 0.12 -0.07 0.10"], "next_states_found": [{"higher_by_eV": {"HSE06": 0.02}, "net_spin_μB": 2, "structure": "One Ga lies 1.93 Å beyond the sheet's outer plane of atoms, in line with a site of Mo along the normal, with 3 Te at 2.89 (×2) and 2.95 Å. Its moments are opposed (a broken-symmetry state), so this isn't a true gap between multiplets."}, {"higher_by_eV": {"HSE06": 0.31}, "net_spin_μB": 0, "structure": "One Ga lies 2.04 Å beyond the sheet's outer plane of atoms, in line with a site of Mo along the normal, with 3 Te at 2.91 (×2) and 3.01 Å."}]}], "run_times": ["r²SCAN+rVV10 single point in our DFT code (36 atoms): 14 s on 4 vCPUs (AMD EPYC).", "r²SCAN+rVV10 rough relaxations of the search, up to eight in turn, in our DFT code, 16 runs (37 atoms): 24 to 5,726 s each on 4 vCPUs (AMD EPYC 9755).", "relaxations with a learned potential, and not DFT (37 atoms): 16 s on one shared H100.", "relaxations with the learned potential PET-MAD, and not DFT (37 atoms): 60 s on 16 vCPUs (AMD EPYC).", "r²SCAN+rVV10 single point in our DFT code, 6 runs (108 to 109 atoms): 43 to 243 s each on 16 vCPUs (AMD EPYC, AMD EPYC 9755).", "r²SCAN+rVV10 relaxation in our DFT code, 15 runs (109 atoms): 114 to 4,944 s each on 16 vCPUs (AMD EPYC 9755, Intel Xeon 6975P-C).", "HSE06 single point in our DFT code (108 atoms): 14 s on one H100.", "HSE06 relaxation in our DFT code, 16 runs (109 atoms): 14 to 75 s each on one H100.", "HSE06 search for a lower electronic state in our DFT code, 4 runs (109 atoms): 55 to 83 s each on one H100.", "r²SCAN+rVV10 search for a lower electronic state in our DFT code, 4 runs (109 atoms): 637 to 974 s each on 16 vCPUs (AMD EPYC 9755, Intel Xeon 6975P-C).", "screened hybrid single point in our DFT code (108 atoms): 31 s on one H200.", "screened hybrid single point with a search for a lower electronic state in our DFT code, 4 runs (109 atoms): 49 to 162 s each on one H100.", "rev-vdW-DF2 single point in our DFT code (108 atoms): 26 s on 16 vCPUs (AMD EPYC).", "rev-vdW-DF2 relaxation with a search for a lower electronic state in our DFT code, 4 runs (109 atoms): 121 to 645 s each on 16 vCPUs (AMD EPYC 9755, Intel Xeon 6975P-C).", "r²SCAN+rVV10 spin–orbit single point in our DFT code (108 atoms): 15 s on one H200.", "r²SCAN+rVV10 spin–orbit single point with a search for a lower electronic state in our DFT code, 4 runs (109 atoms): 22 to 57 s each on one H100."]}